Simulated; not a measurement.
{"formula": "Hf5MnSb2", "space_group": "I4/mcm", "property": "electric field gradients and quadrupole couplings", "method": {"name": "r²SCAN", "program": "dft", "known_error": "In our tests on 74 crystals, none a known magnet or with a U, 83 quadrupole couplings lay typically 10% from the measured ones, but small ones can be far off, and in four salts with nearly degenerate d orbitals Fe's Mössbauer splittings were mostly 1.6 to 3 times too large."}, "notes": ["The gradients are for atoms at rest. Vzz is the tensor's principal value of largest size. A coupling is the size of eQVzz/h, for the isotope's tabulated quadrupole moment Q (Stone, IAEA, INDC(NDS)-0833, 2021). A site's number counts its element's sites in the structure's order.", "Spin–orbit coupling is left out, which can move the gradients at and beside Hf and Sb. In our tests it moved some heavy elements' by next to nothing, and Bi's in Bi₂Se₃ by over half.", "The gradients are those of the magnetic state, whose order, uneven filling of the orbitals or slight distortion can give a site a gradient or an asymmetry that the structure's symmetry forbids. Where it makes a site's atoms differ, the largest is given. An NQR line leaves out the hyperfine field of that order, which would split it.", "The remaining notes are on the crystal's structure and ground state.", "r²SCAN can give a metal moments that are too large, or that the real one lacks, and can choose the wrong order."], "caution": "Some of these results are doubtful; see the notes after them.", "structure": {"cell": {"a": 10.957, "c": 5.512}, "sites": [["Hf", "4b", 0, 0.5, 0.25], ["Hf", "16k", 0.0733, 0.2054, 0], ["Mn", "4a", 0, 0, 0.25], ["Sb", "8h", 0.1634, 0.6634, 0]], "relaxed_in": "r²SCAN", "starting_structure": "a calculated one from the Materials Project"}, "values": {"sites": {"Hf1": {"Vzz_1e21_V_per_m2": 2.73, "asymmetry": 0.0, "isotope": "177Hf", "quadrupole_coupling_size_MHz": 222, "highest_NQR_line_MHz": 47.7}, "Hf2": {"Vzz_1e21_V_per_m2": 12.3, "asymmetry": 0.46, "isotope": "177Hf", "quadrupole_coupling_size_MHz": 1001, "highest_NQR_line_MHz": 210}, "Mn": {"Vzz_1e21_V_per_m2": -0.1, "asymmetry": 0.0, "isotope": "55Mn", "quadrupole_coupling_size_MHz": 0.786, "highest_NQR_line_MHz": 0.236}, "Sb": {"Vzz_1e21_V_per_m2": 14.4, "asymmetry": 0.82, "Vzz_axis": "along c", "isotope": "121Sb", "quadrupole_coupling_size_MHz": 190, "highest_NQR_line_MHz": 51.6}}}, "ground_state": {"method": "r²SCAN", "program": "dft", "energy_above_hull_meV_per_atom": 5, "magnetic_order": "ferromagnetic", "kind_of_order_is_decided_in_this_method": false}, "notes_on_the_results": {"notes": ["By Löwdin's projections, Sb's p orbital along the axis of Vzz holds 1.19 electrons, and the two across it 1.26 each on average. These counts move charge from anions to cations, so they compare only between sites with like neighbours, and to about 0.03 electron. In our tests an imbalance of under 0.2 electron followed the gradient poorly.", "At Hf1, Hf2 and Mn, a coarser mesh of k-points may change the gradient by up to a quarter, or by 0.04 × 10²¹ V/m² where it is small.", "Where the asymmetry is near 1, Vzz's sign and axis say little.", "The remaining notes are on the crystal's structure and ground state.", "The magnetic order is undecided, since the lowest states are too close to rank with confidence."]}, "run_times": {"this_property": ["r²SCAN single point with electric field gradients, 2 runs (16 atoms, spin-polarised): 86 s (320 k-points) and 2.2 min (648 k-points) on 16 vCPUs (Intel Xeon).", "r²SCAN single point (16 atoms, 320 k-points, spin-polarised): 96 s on 16 vCPUs (AMD EPYC).", "Together these used 84 vCPU-minutes."]}}